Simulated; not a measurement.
{"material": "amorphous Hf₅₀Si₄₅Ta₅ oxide", "nominal_atomic_percent": {"Hf": 16.53, "O": 66.94, "Si": 14.88, "Ta": 1.65}, "how_its_cells_were_made": "The learned potential PET-MAD-S 1.6 cooled 6 melts of about 102 atoms (starting temperature 4200 to 4500 K) at 91 to 99 K/ps, with its pressure corrected to DFT's, to 45% of their starting temperature, and then to 300 K in a few ps. VASP, in r²SCAN+rVV10 without spin, then relaxed each glass's atoms and volume at 0 K. Springs kept the hot anions from pairing. So fast a quench leaves more disorder than a real glass has, and the composition may really crystallise or unmix.", "cell": "Number 6 of 6. One cell's values scatter about the glass's.", "atoms_in_the_cell": {"Hf": 17, "O": 69, "Si": 15, "Ta": 2}, "structure": {"method": "A learned potential's quench, last relaxed in r²SCAN+rVV10 by our DFT code.", "cubic_cell_side_angstrom": 11.096, "positions_angstrom": {"Hf": [[0.66, 8.2, 4.91], [2.38, 0.7, 9.25], [4.85, 0.96, 10.9], [10.59, 2.59, 10.46], [7.54, 7.3, 10.53], [7.68, 1.2, 6.35], [2.91, 11.07, 3.72], [4.36, 10.52, 7.15], [4.71, 2.89, 8.28], [10.12, 5.83, 1.4], [6.58, 4.61, 6.23], [4.21, 6.06, 10.21], [4.06, 7.72, 3.44], [8.95, 10.14, 3.97], [1.58, 3.37, 3.44], [1.85, 7.95, 8.21], [2.26, 8.99, 0.65]], "O": [[9.35, 10.39, 10.87], [8.05, 4.72, 7.56], [1.01, 2.8, 6.65], [1.92, 4.58, 4.94], [3.17, 10.72, 10.9], [3.17, 6.95, 1.55], [9.13, 2.48, 6.73], [4.91, 2.25, 1.23], [3.27, 9.42, 2.28], [1.78, 1.16, 2.3], [6.16, 2.28, 9.68], [1.05, 4.99, 2.19], [10.34, 4.23, 0.32], [7.49, 0.46, 8.19], [4.48, 9.3, 4.64], [7.32, 8.93, 0.5], [6.32, 2.64, 6.9], [2.11, 4.81, 7.91], [5.84, 7.14, 2.85], [1.84, 7.13, 6.33], [9.64, 6.9, 10.82], [1.91, 1.76, 4.63], [4.07, 6.4, 4.92], [1.87, 7.11, 3.63], [5.74, 4.58, 2.19], [9.98, 8.52, 4.09], [9.36, 10.72, 5.91], [6.18, 6.47, 6.64], [4.44, 4.22, 6.51], [7.82, 4.37, 4.66], [5.33, 8.88, 7.3], [0.62, 7.27, 1.27], [2.74, 7.67, 10.12], [4.9, 0.34, 3.4], [10.56, 1.58, 1.2], [5.91, 0.08, 5.85], [0.14, 8.91, 9.82], [3.06, 0.14, 5.76], [1.51, 9.75, 4.27], [8.3, 10.99, 2.03], [6.97, 0.31, 10.83], [9.96, 10.63, 8.36], [0.76, 0.41, 6.87], [0.22, 6.8, 8.61], [3.78, 4.61, 0.39], [10.53, 4.04, 8.37], [4.7, 0.32, 8.84], [8.72, 7.98, 8.95], [5.76, 6.48, 0.35], [8.09, 1.22, 4.27], [0.18, 8.98, 6.78], [3.58, 2.16, 9.99], [3.79, 6.83, 7.87], [0.5, 0.47, 10.1], [7.99, 2.81, 1.69], [9.75, 5.77, 3.37], [10.51, 0.26, 3.25], [1.21, 2.67, 9.33], [5.93, 7.2, 9.22], [4.91, 4.64, 9.05], [0.69, 10.1, 1.22], [7.93, 6.12, 1.31], [2.57, 9.9, 8.21], [10.1, 4.78, 5.85], [10.16, 3.23, 3.64], [3.36, 3.59, 2.79], [8.85, 2.01, 9.85], [3.04, 1.72, 7.5], [7.04, 9.67, 4.02]], "Si": [[6.36, 6.02, 1.81], [7.98, 10.39, 0.58], [9.41, 4.57, 4.38], [9.43, 4.01, 7.14], [10.54, 10.39, 9.82], [1.02, 3.64, 8.01], [4.45, 3.75, 1.6], [1.91, 1.43, 6.25], [5.37, 7.35, 7.69], [0.39, 0.4, 1.95], [10.62, 10.47, 6.91], [5.68, 10.42, 4.39], [7.45, 1.31, 9.53], [1.73, 6.46, 2.15], [10.2, 7.58, 9.44]], "Ta": [[9.01, 1.86, 2.71], [3.01, 5.48, 6.16]]}}, "density": {"method": "The volume that VASP's r²SCAN+rVV10 gave after the learned potential's quench.", "known_error": "It was 4% from the measured density (root mean square) in 45 oxide glasses and dense films.", "g_per_cm3": 5.98}, "thermal_conductivity": {"method": "Calculated by the harmonic theory of Allen and Feldman, in r²SCAN+rVV10 without spin, by our plane-wave PAW DFT code. That relaxed the cell's atoms again at its volume, to 0.003 eV/Å, and found its force constants by perturbation theory, at 500 eV and Γ. They were interpolated to 4×4×4 wavevectors, with the long-ranged forces of the Born charges. A mode's diffusivity sums its couplings to the others by the heat flux, and we gave that sum's delta function a Gaussian's standard deviation of 1.2 meV, which is four spacings of the lower half of the modes. The modes have Bose–Einstein statistics, and the structure is frozen at every temperature. Anharmonicity, the long free paths of sound waves, any electrons' heat and a film's interfaces are left out.", "known_error": "It usually reads low, and it failed its check on films. For about 55 bulk oxide glasses at room temperature, it gave a median 0.8 of the measured value, and 0.65 to 1.1 for eight in ten. About a quarter of those were measured as diffusivities, which we multiplied by our own heat capacities. For 19 oxide and nitride films the median was 0.8 too, but that range was 0.5 to 1.6, and it predicted the changes between one laboratory's films no better than assuming none. In–Zn and In–Ga–Zn oxides read 0.45 to 0.75, and no oxide of Hf or Zr could be checked. Other temperatures are nearly unchecked, and the cold values can be much lower still, as Si₃N₄'s was at 100 K.", "at_300_k_w_per_m_k": 0.61, "along_x_y_and_z_at_300_k_w_per_m_k": [0.636, 0.573, 0.621], "by_temperature_w_per_m_k": {"100 K": 0.324, "150 K": 0.431, "200 K": 0.508, "250 K": 0.566, "300 K": 0.61, "400 K": 0.671, "500 K": 0.709, "600 K": 0.733}}, "dielectric_response": {"method": "Perturbation theory in r²SCAN+rVV10 by our DFT code, on a shifted 2×2×2 mesh, with the ions' part from the harmonic modes at Γ. One soft mode can dominate that part in a cell.", "known_error": "These weren't themselves checked against measurements. In 356 oxide cells both constants were a median 2% above those of a method in VASP, whose static constant erred by about 25% against measured oxides. That one was 1.6 to 1.8 times too high for five of nine films with much La or Zr, and only 0.4 to 0.6 of the four highest measured constants, those of Nb₂O₅, SrTa₂O₆, LaLuO₃ and a bismuth borate.", "electronic_dielectric_constant": 3.3, "static_dielectric_constant": 10.6, "mean_born_charges_e": {"Hf": 4.69, "O": -2.06, "Si": 3.46, "Ta": 5.32}}, "run_times": ["r²SCAN+rVV10 relaxation, perturbation theory with a field and Allen–Feldman sums in our DFT code (103 atoms): 715 s on 16 vCPUs (AMD EPYC)."]}